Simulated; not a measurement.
{"formula": "Tl3SrZn2F9", "space_group": "P-3m1", "property": "spin–orbit splittings at the band edges", "method": {"name": "r²SCAN with spin–orbit coupling", "program": "dft", "known_error": "In our tests on 11 semiconductors with no atom heavier than tellurium, r²SCAN's split-off energies were typically 5% under the measured ones (in Carrier and Wei, arXiv:cond-mat/0403409), while its gaps are usually too narrow, and its spin splittings have had only one test against measurement (Sakano et al., arXiv:1205.3005)."}, "notes": ["The bands, and so the gap, were made self-consistent with spin–orbit coupling, with no atom moved.", "The crystal has an inversion, which with time reversal keeps every level twofold, so no band's spins are split.", "The remaining notes are on the crystal's structure and ground state.", "Without spin–orbit coupling, the gap in r²SCAN of a halide of Tl or Pb is typically about 10% too narrow.", "With spin–orbit coupling a gap in r²SCAN is usually too narrow, so it needn't be nearer the real one than the gap without."], "values": {"r²SCAN_gap_without_the_coupling_eV": 4.44, "r²SCAN_gap_with_the_coupling_eV": 4.24, "valence_top_at": "H", "conduction_bottom_at": "L", "valence_spin_splitting_meV": 0, "valence_spin_splitting_coefficient_α_eV_Å": 0, "conduction_spin_splitting_meV": 0, "conduction_spin_splitting_coefficient_α_eV_Å": 0}, "structure": {"cell": {"a": 5.996, "c": 7.734}, "sites": [["Tl", "1a", 0, 0, 0], ["Tl", "2d", "1/3", "2/3", 0.2876], ["Sr", "1b", 0, 0, 0.5], ["Zn", "2d", "1/3", "2/3", 0.8432], ["F", "3e", 0.5, 0, 0], ["F", "6i", 0.1746, 0.8254, 0.6996]], "relaxed_in": "r²SCAN", "starting_structure": "a calculated one from the Alexandria database"}, "ground_state": {"method": "r²SCAN", "program": "dft", "energy_above_hull_meV_per_atom": 32, "magnetic_order": "none"}, "notes_on_the_results": {"notes": ["Without the coupling, neither edge is a threefold level that lies clear of the other bands, so no split-off energy is given."]}, "run_times": {"this_property": ["r²SCAN+SOC single point with band energies (15 atoms, 36 k-points, with a search for the band edges over many further k-points): 18 s on 16 vCPUs (Intel Xeon)."]}}